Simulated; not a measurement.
{"formula": "CuGaO2", "space_group": "R-3m", "property": "orbital make-up of the electronic states", "method": {"name": "r²SCAN, with Löwdin's projections of the states", "program": "our DFT code", "known_error": "In our tests on 61 crystals, our DFT code and VASP agreed within 0.05 eV on a centre and 1 point on a share nine times in ten, but another choice of orbitals often changes a share by 10 to 60% of itself, and typically moves a centre by 0.1 eV, or by 0.3 for an early metal's d and 0.7 for a metal's p."}, "notes": ["Our DFT code projects the states on free atoms' orbitals, made orthogonal by Löwdin's method, and our own script averages over energy, so counts and shares are approximate.", "A shell's centre is the mean energy of the middle 80% of its filled states, over all its element's atoms, and its marks are the means around their 10% and 90% points. Its count includes its share of the bonds, so a formally empty shell has one too.", "What a shell has below the lowest energy that is counted, as in the 2s bands of N, O and F, is left out, so its count can be short.", "Energies are from the valence-band top, and states are counted down to −12 eV, or −17 for Ga 4s. A shell may have gaps between its marks, so its centre is a mean and needn't be a level. Weight in a distant band can pull a mark far out, and the centre too.", "The shares of the highest filled and the lowest empty state are means over any states that are degenerate with them. Those within 0.3 eV can differ, since a flatter band nearby can outweigh that state.", "The remaining notes are on the crystal's structure and ground state.", "r²SCAN puts Cu's and Ag's filled d levels too high, so such a compound's gap is typically 0.8 to 1.5 eV too narrow, and can close."], "caution": "Some of these results are doubtful; see the notes after them.", "values": {"filled_shells": {"Cu 3d": {"electrons_per_atom": 9.6, "centre_eV": -1.58, "lower_mark_eV": -3.4, "upper_mark_eV": -0.7}, "Ga 4s": {"electrons_per_atom": 0.5, "centre_eV": -7.71, "lower_mark_eV": -8.3, "upper_mark_eV": -4.3}, "Ga 4p": {"electrons_per_atom": 0.7, "centre_eV": -5.66, "lower_mark_eV": -7.3, "upper_mark_eV": -2.9}, "O 2p": {"electrons_per_atom": 5.0, "centre_eV": -4.91, "lower_mark_eV": -7.7, "upper_mark_eV": -2.5}}, "shares_within_0.3_eV_of_the_valence_band_top_percent": {"Cu 3d": 74, "O 2p": 15, "the rest": 11}, "shares_within_0.3_eV_of_the_conduction_band_bottom_percent": {"Cu 3d": 29, "Ga 4s": 16, "O 2p": 4, "Ga 4p": 1, "the rest": 49}, "shares_of_the_highest_filled_state_percent": {"Cu 3d": 72, "O 2p": 17, "the rest": 10}, "shares_of_the_lowest_empty_state_percent": {"Cu 3d": 32, "Ga 4s": 18, "O 2p": 1, "the rest": 50}}, "structure": {"cell": {"a": 2.966, "c": 17.148}, "sites": [["Cu", "3a", 0, 0, 0], ["Ga", "3b", 0, 0, 0.5], ["O", "6c", 0, 0, 0.1079]], "relaxed_in": "r²SCAN", "starting_structure": "a calculated one from the Materials Project"}, "ground_state": {"method": "r²SCAN", "program": "our DFT code", "energy_above_hull_meV_per_atom": 0, "magnetic_order": "none"}, "notes_on_the_results": {"notes": ["The rest of the states lies in shells that aren't named, such as most elements' outer s, or in no orbital, as between the atoms. At the conduction-band bottom it is so large that the named shells are a poor description. Most metals' empty p shells aren't projected on, so their neighbours' counts and shares take in part of that weight."]}, "run_times": {"this_property": ["Our DFT code, r²SCAN single point with density of states (4 atoms, 10×10×10 k-mesh, 22×22×22 k-mesh for the density of states): 13 s on 4 vCPUs (AMD EPYC)."]}}